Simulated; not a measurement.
{"material": "amorphous Hf₀.₇Y₀.₃O₁.₃₅N₀.₃₄ on GaN", "family": "amorphous insulators on GaN and silicon carbide", "design": {"channel": "GaN", "host": "Hf", "guest": "Y", "share": 0.3, "nitrogen": 0.2}, "what": "one cell of amorphous Hf₀.₇Y₀.₃O₁.₃₅N₀.₃₄", "formula": "Hf26Y11N13O49", "method": "Quenched from the melt with the learned potential PET-MAD, which also gave the vibrations, and relaxed with its cell in r²SCAN (our DFT code). The gap with vibrations is from one snapshot, so its difference from the gap at rest is noisy. A gap is at Γ. It passes over one filled level for every 20 anions, and up to as many empty ones that are spread over fewer than ten atoms. The optical permittivity is from r²SCAN in VASP.", "check_against_measurements": {"summary": "Barriers for holes were compared with 18 photoemission values from three groups, mostly of simple oxides on GaN. A change of insulator within one group's values was 0.63 eV off, against 1.03 eV for predicting no change, but among the metal oxides alone it was hardly better than predicting no change. Barriers for electrons failed the same check (1.6 eV off, no better than no change), and oxynitrides, the interface's own dipole and the other properties are unchecked.", "properties": {"barrier for holes": {"bar": "missed, with an error in a change of 0.63 eV, where 0.5 was allowed and predicting no change gives 1.03", "least_change_taken_as_resolved": "0.65 eV"}}, "failed": {"barrier for electrons": "an error in a change of 1.63 eV, against a bar of 0.50 and 1.60 for predicting no change"}}, "known_limit": "Against 12 measured cases on GaN and SiC, ten of this method's conduction edges were within about 0.8 eV, as often high as low. MgO's was about 3 eV too low, and that of an oxide of Al and Ti 1.5 eV too high. So a change in the barrier for electrons between insulators was no better than predicting none.", "caveats": ["By our own rule, a cell is partly crystallised if its cations' strongest Bragg peak is over half a perfect crystal's. Glassy ones have 0.15 to 0.4 of it, and some lie between.", "The hybrid's gaps of these glasses can miss those of real films by about 2 eV either way. Silica's is 9.9 eV against a measured 8.9 (Afanas'ev and Stesmans, 2000), and MgO's barriers on GaN are 2.3 eV for holes and 0.1 for electrons, against a measured 1.2 and 2.8 (Supardan and colleagues, 2019)."], "quench_ps": 14.1, "partly_crystallised": false, "density_g_cm3": 8.002, "optical_permittivity_zz": 4.522, "gap_ev": {"r2scan": 3.811, "hse06": 4.648, "dielectric_dependent_pbe0": 5.154, "dielectric_dependent_pbe0_with_vibrations": 4.985}, "cations": {"Hf": {"anions_around": 6.077, "median_bond_angstrom": 2.114}, "Y": {"anions_around": 6.727, "median_bond_angstrom": 2.312}}, "largest_force_left_ev_angstrom": 0.022, "structure_from_learned_potential": {"lattice_angstrom": [[11.046, 0.0, 0.0], [0.0, 11.046, 0.0], [0.0, 0.0, 11.046]], "sites_fractional": [["Hf", 0.9053, 0.0224, 0.6348], ["O", 0.3775, 0.9578, 0.039], ["N", 0.8741, 0.3961, 0.6463], ["Y", 0.0401, 0.3143, 0.5281], ["Hf", 0.9526, 0.7679, 0.1536], ["Hf", 0.9352, 0.0519, 0.9947], ["Y", 0.5977, 0.1742, 0.7861], ["Hf", 0.3207, 0.382, 0.7248], ["O", 0.7618, 0.5919, 0.3562], ["N", 0.7711, 0.8969, 0.6124], ["O", 0.0959, 0.7457, 0.0163], ["Hf", 0.5924, 0.9268, 0.6039], ["N", 0.1118, 0.9917, 0.9554], ["O", 0.5538, 0.0827, 0.5174], ["N", 0.2517, 0.8173, 0.4741], ["Y", 0.7894, 0.762, 0.4593], ["Hf", 0.2765, 0.6248, 0.8525], ["N", 0.3551, 0.5656, 0.6809], ["Hf", 0.676, 0.2658, 0.0473], ["Y", 0.1561, 0.1134, 0.7945], ["O", 0.087, 0.4928, 0.5856], ["O", 0.5277, 0.1906, 0.9726], ["O", 0.3152, 0.177, 0.1421], ["O", 0.8685, 0.623, 0.572], ["Y", 0.2508, 0.2715, 0.2996], ["Hf", 0.177, 0.954, 0.3746], ["O", 0.4409, 0.8226, 0.675], ["O", 0.2384, 0.2775, 0.5868], ["Hf", 0.6643, 0.8032, 0.1666], ["Hf", 0.4213, 0.0431, 0.1949], ["Hf", 0.9753, 0.5515, 0.7147], ["O", 0.7904, 0.6615, 0.1077], ["Y", 0.2177, 0.6077, 0.5131], ["O", 0.2608, 0.8175, 0.8579], ["Hf", 0.867, 0.2812, 0.79], ["Hf", 0.3732, 0.1561, 0.5423], ["O", 0.456, 0.26, 0.6784], ["Hf", 0.9108, 0.0122, 0.307], ["O", 0.8082, 0.3645, 0.1429], ["N", 0.559, 0.6548, 0.2256], ["Hf", 0.9569, 0.2988, 0.2358], ["N", 0.4413, 0.6576, 0.9395], ["O", 0.9443, 0.4443, 0.8742], ["O", 0.3121, 0.0363, 0.6718], ["O", 0.9086, 0.971, 0.8126], ["Y", 0.4646, 0.8552, 0.8924], ["Hf", 0.4332, 0.582, 0.1056], ["O", 0.9156, 0.3902, 0.3872], ["O", 0.6705, 0.3698, 0.3606], ["N", 0.0955, 0.3684, 0.1413], ["O", 0.0087, 0.2188, 0.9098], ["O", 0.2057, 0.4642, 0.3692], ["Hf", 0.0983, 0.3807, 0.9505], ["O", 0.9099, 0.1299, 0.1618], ["O", 0.4499, 0.278, 0.4139], ["Hf", 0.4129, 0.7648, 0.323], ["Hf", 0.718, 0.5216, 0.1926], ["O", 0.0286, 0.6299, 0.2387], ["O", 0.3702, 0.4242, 0.2008], ["O", 0.0928, 0.9408, 0.6932], ["O", 0.7932, 0.1253, 0.3943], ["N", 0.8167, 0.8572, 0.2714], ["O", 0.5931, 0.9727, 0.7822], ["O", 0.3018, 0.9057, 0.2427], ["O", 0.7747, 0.1512, 0.689], ["O", 0.6306, 0.6818, 0.7553], ["Hf", 0.2025, 0.8854, 0.0767], ["O", 0.7809, 0.149, 0.9484], ["Hf", 0.0512, 0.8314, 0.8461], ["Hf", 0.176, 0.5371, 0.2032], ["O", 0.9181, 0.7085, 0.8121], ["Hf", 0.7868, 0.4714, 0.4978], ["N", 0.3049, 0.6761, 0.2055], ["Hf", 0.2568, 0.859, 0.6543], ["O", 0.2439, 0.2771, 0.8744], ["N", 0.305, 0.0874, 0.3827], ["O", 0.6083, 0.5072, 0.553], ["Y", 0.4904, 0.4623, 0.3736], ["O", 0.1609, 0.4811, 0.8044], ["O", 0.6344, 0.8462, 0.998], ["Y", 0.3848, 0.3167, 0.0222], ["O", 0.0647, 0.1981, 0.3491], ["O", 0.8838, 0.8758, 0.0119], ["O", 0.7001, 0.3415, 0.8622], ["N", 0.5853, 0.4426, 0.0733], ["O", 0.9991, 0.9769, 0.4649], ["O", 0.4375, 0.4169, 0.8578], ["N", 0.0639, 0.9166, 0.2158], ["Hf", 0.629, 0.1947, 0.3788], ["O", 0.5852, 0.7809, 0.4884], ["O", 0.5349, 0.9018, 0.257], ["Hf", 0.512, 0.6493, 0.6138], ["O", 0.2458, 0.5134, 0.0142], ["O", 0.008, 0.1802, 0.6746], ["Y", 0.7597, 0.8303, 0.8347], ["O", 0.1396, 0.7059, 0.7121], ["O", 0.4106, 0.6245, 0.4475], ["Y", 0.5984, 0.5197, 0.8748], ["O", 0.587, 0.1583, 0.2085]]}, "structure_after_r2scan": {"lattice_angstrom": [[11.106, 0.125, -0.006], [0.125, 11.316, -0.205], [-0.006, -0.205, 10.878]], "sites_fractional": [["Hf", 0.8919, 0.0298, 0.6138], ["O", 0.3838, 0.9562, 0.0437], ["N", 0.8789, 0.3981, 0.6416], ["Y", 0.0423, 0.3205, 0.5254], ["Hf", 0.959, 0.7757, 0.1388], ["Hf", 0.9323, 0.0626, 0.9813], ["Y", 0.6033, 0.1638, 0.7831], ["Hf", 0.3186, 0.3861, 0.7386], ["O", 0.7502, 0.5796, 0.3541], ["N", 0.7695, 0.895, 0.603], ["O", 0.1069, 0.7567, 0.0012], ["Hf", 0.5902, 0.9181, 0.602], ["N", 0.1086, 0.0048, 0.9466], ["O", 0.5488, 0.0798, 0.5401], ["N", 0.2568, 0.8104, 0.4753], ["Y", 0.7926, 0.7524, 0.4536], ["Hf", 0.2629, 0.6349, 0.8652], ["N", 0.3655, 0.5609, 0.6932], ["Hf", 0.6899, 0.3023, 0.0194], ["Y", 0.1505, 0.1217, 0.7818], ["O", 0.0845, 0.5008, 0.5822], ["O", 0.5486, 0.2021, 0.9806], ["O", 0.3136, 0.1616, 0.1493], ["O", 0.8607, 0.6181, 0.5724], ["Y", 0.2515, 0.2687, 0.3032], ["Hf", 0.1802, 0.9433, 0.3744], ["O", 0.4425, 0.8207, 0.6737], ["O", 0.23, 0.2706, 0.6069], ["Hf", 0.6607, 0.8094, 0.1685], ["Hf", 0.4155, 0.0313, 0.2201], ["Hf", 0.9695, 0.5505, 0.7136], ["O", 0.7972, 0.6765, 0.0977], ["Y", 0.2256, 0.6056, 0.5231], ["O", 0.2653, 0.8304, 0.8606], ["Hf", 0.8696, 0.2825, 0.7794], ["Hf", 0.3687, 0.1572, 0.5531], ["O", 0.4523, 0.2608, 0.6968], ["Hf", 0.9128, 0.0088, 0.3], ["O", 0.811, 0.3757, 0.143], ["N", 0.5634, 0.6569, 0.214], ["Hf", 0.9579, 0.2969, 0.2312], ["N", 0.4285, 0.6614, 0.9445], ["O", 0.9404, 0.4459, 0.8733], ["O", 0.3153, 0.0367, 0.6775], ["O", 0.9031, 0.9792, 0.7979], ["Y", 0.4702, 0.849, 0.8934], ["Hf", 0.4344, 0.5696, 0.1015], ["O", 0.9161, 0.3905, 0.3839], ["O", 0.6695, 0.3465, 0.3868], ["N", 0.0985, 0.3652, 0.1432], ["O", 0.0074, 0.2257, 0.9044], ["O", 0.2123, 0.459, 0.3731], ["Hf", 0.0962, 0.3871, 0.9512], ["O", 0.9013, 0.1303, 0.1595], ["O", 0.4379, 0.2775, 0.4309], ["Hf", 0.4143, 0.7523, 0.327], ["Hf", 0.725, 0.5426, 0.1751], ["O", 0.0286, 0.6395, 0.229], ["O", 0.3887, 0.4064, 0.1935], ["O", 0.097, 0.9444, 0.6871], ["O", 0.7975, 0.1047, 0.4196], ["N", 0.8198, 0.8579, 0.2658], ["O", 0.5971, 0.9675, 0.7824], ["O", 0.2984, 0.8876, 0.2402], ["O", 0.7676, 0.16, 0.6732], ["O", 0.6248, 0.6917, 0.7645], ["Hf", 0.2069, 0.9018, 0.0599], ["O", 0.7878, 0.1677, 0.9259], ["Hf", 0.0478, 0.8433, 0.8349], ["Hf", 0.1717, 0.5353, 0.2086], ["O", 0.9239, 0.715, 0.8034], ["Hf", 0.7827, 0.4656, 0.497], ["N", 0.3119, 0.65, 0.2227], ["Hf", 0.2615, 0.8633, 0.6581], ["O", 0.2369, 0.2786, 0.879], ["N", 0.3039, 0.0778, 0.389], ["O", 0.6103, 0.5032, 0.5688], ["Y", 0.4945, 0.4459, 0.3757], ["O", 0.158, 0.4864, 0.8042], ["O", 0.6397, 0.854, 0.0002], ["Y", 0.3821, 0.289, 0.026], ["O", 0.0668, 0.2052, 0.3472], ["O", 0.8962, 0.8844, 0.9953], ["O", 0.6953, 0.3517, 0.8413], ["N", 0.6016, 0.4637, 0.053], ["O", 0.0037, 0.9756, 0.458], ["O", 0.4149, 0.4235, 0.889], ["N", 0.0642, 0.9201, 0.209], ["Hf", 0.6326, 0.1785, 0.4056], ["O", 0.5892, 0.7691, 0.4876], ["O", 0.53, 0.8907, 0.2709], ["Hf", 0.5134, 0.6488, 0.6129], ["O", 0.2233, 0.525, 0.0212], ["O", 0.9983, 0.1807, 0.6632], ["Y", 0.7621, 0.8332, 0.8318], ["O", 0.1524, 0.7132, 0.711], ["O", 0.4179, 0.6139, 0.4511], ["Y", 0.5764, 0.5203, 0.8523], ["O", 0.5699, 0.1265, 0.25]]}, "run_times": ["r²SCAN and HSE06 on the channel's crystal in our DFT code (4 atoms): 11 s on 16 vCPUs (Intel Xeon).", "melt, quench and vibrations of the glass with PET-MAD, 6 runs (99 atoms): 637 to 1,018 s each on 4 vCPUs (Intel Xeon).", "r²SCAN relaxation of the glass in our DFT code, 6 runs (99 atoms): 242 to 584 s each on 16 vCPUs (Intel Xeon).", "levels of the glass in our DFT code, once with HSE06 and twice with dielectric-dependent PBE0, 6 runs (99 atoms): 622 to 1,097 s each on 16 vCPUs (Intel Xeon).", "melt and quench of the insulator on the channel with PET-MAD, 10 runs (283 atoms): 491 to 1,580 s each on 16 vCPUs (AMD EPYC, Intel Xeon).", "r²SCAN relaxation of the stack in our DFT code, 10 runs (373 atoms): 401 to 989 s each on 16 vCPUs (Intel Xeon)."]}